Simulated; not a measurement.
{"formula": "EuMg5Bi2Sb2", "space_group": "P-3m1", "property": "relaxed structure and formation energy", "method": {"name": "r²SCAN+rVV10", "program": "our DFT code"}, "notes": ["A learned potential took the relaxation's first steps, and DFT finished it. No distortion of lower symmetry was looked for, except any that an order of spins or orbitals brings, so the crystal may be unstable against one.", "The hull is built from a list of measured and predicted phases of these elements, in the same method. Most of those were relaxed by a learned potential and then loosely by DFT, which in a few left the potential's cell as it was.", "Without spin–orbit coupling, which lowers free atoms of Tl, Pb, Bi and Po, the cohesive energy is too high.", "A label such as Mg1 counts that element's sites, in the structure's order.", "Our list of phases has no other structure of this formula, so none was compared.", "r²SCAN can make the volume of a compound of divalent Eu 5% too small."], "caution": "Some of these results are doubtful; see the notes after them.", "structure": {"cell": {"a": 4.664, "c": 15.036}, "sites": [["Eu", "1a", 0, 0, 0], ["Mg", "1b", 0, 0, 0.5], ["Mg", "2d", "1/3", "2/3", 0.1907], ["Mg", "2d", "1/3", "2/3", 0.6795], ["Bi", "2d", "1/3", "2/3", 0.3907], ["Sb", "2d", "1/3", "2/3", 0.8718]], "relaxed_in": "r²SCAN+rVV10", "before_relaxation": {"source": "a calculated one, made by putting other elements into a structure from the Materials Project or the Crystallography Open Database and relaxing it with the learned potential PET-OMat", "space_group": "P-3m1", "cell": {"a": 4.738, "c": 15.012}, "sites": [["Eu", "1a", 0, 0, 0], ["Mg", "1b", 0, 0, 0.5], ["Mg", "2d", "1/3", "2/3", 0.1904], ["Mg", "2d", "1/3", "2/3", 0.6792], ["Bi", "2d", "1/3", "2/3", 0.3929], ["Sb", "2d", "1/3", "2/3", 0.8741]]}}, "values": {"formation_energy_eV_per_atom": -0.61, "energy_above_hull_meV_per_atom": 0, "cohesive_energy_eV_per_atom": 2.83, "band_gap_eV": 0.0, "states_at_fermi_level_per_eV_per_atom": 0.06, "unenhanced_sommerfeld_coefficient_mJ_per_K2_per_mol_of_atoms": 0.13, "density_g_per_cm3": 5.48, "volume_Å3_per_atom": 28.33, "magnetic_order": "ferromagnetic", "kind_of_order_is_decided_in_this_method": false, "net_moment_μB_per_formula_unit": 7.0, "formation_energy_with_spin_orbit_eV_per_atom": -0.595, "band_gap_with_spin_orbit_eV": 0.0, "states_at_fermi_level_with_spin_orbit_per_eV_per_atom": null, "dimensions_of_bonding": 3, "is_polar": false, "nearest_neighbours_Å": {"Mg–Sb": 2.85, "Mg–Bi": 2.89, "Eu–Sb": 3.31}, "neighbours": {"Eu": "6 Sb at 3.31 Å [octahedron]", "Mg1": "6 Bi at 3.15 Å [octahedron, angles 85 to 95°]", "Mg2": "3 Sb at 2.85 Å, 1 Bi at 3.01 Å and 3 Mg at 3.33 Å", "Mg3": "3 Bi at 2.89 Å, 1 Sb at 2.89 Å and 3 Mg at 3.33 Å", "Bi": "7 Mg (3 at 2.89, 1 at 3.01 and 3 at 3.15 Å)", "Sb": "4 Mg (3 at 2.85 and 1 at 2.89 Å) and 3 Eu at 3.31 Å"}, "shortest_distances_of_other_pairs_Å": {"Eu–Mg": 3.93}, "lowest_mixture_of_other_formulas": [{"formula": "Mg3Bi2", "space_group": "P-3m1", "share_of_atoms": 0.5, "formation_energy_eV_per_atom": -0.31, "structure_is_from": "the Materials Project"}, {"formula": "EuMg2Sb2", "space_group": "P-3m1", "share_of_atoms": 0.5, "formation_energy_eV_per_atom": -0.909, "structure_is_from": "the Materials Project"}], "energy_above_that_mixture_meV_per_atom": 0}, "notes_on_the_results": {"notes": ["The values with spin–orbit coupling rest on a further run, with no atom moved and the spins started along c. All the others leave it out. In our tests on six compounds, our DFT code and VASP differed by 0.01 eV per atom on average in the coupling's effect on the formation energy. The states vary steeply with energy near the Fermi level, so their average can be far from the density at that level itself.", "The states at the Fermi level are averaged over about 0.1 eV. Its bands overlap so little that this average may be what gives it most of them, so they and the Sommerfeld coefficient are only rough.", "The formation energy is relative to distorted bcc Eu (antiferromagnetic in r²SCAN+rVV10), hcp Mg, rhombohedral Bi and rhombohedral Sb.", "The magnetic order is undecided, since the lowest states are too close to rank with confidence.", "Any gap is under 0.05 eV, as the valence and conduction bands touch or nearly do. r²SCAN puts europium's filled 4f states too high, which often closes a gap, and then makes its magnetic order unreliable. In that functional the crystal's electrons nearly fill whole bands, so the real one may well be a semiconductor.", "With spin–orbit coupling it has no gap, as the valence and conduction bands, of both spins together, overlap by at least 0.13 eV. Without it there is none, as they touch.", "r²SCAN+rVV10 can choose the wrong magnetic order in a metal."], "on_the_method": {"known_error": "On compounds with a large volume per atom in our tests, it missed measured formation enthalpies by 0.06 eV per atom and volumes by 1.7% on average. Its competing phases and elements may have used any of our builds. Put on one zero, their energies agreed within 0.13 meV per atom in nine of ten, but about one magnetic run in fifty ended in another state."}}, "run_times": {"relaxation_and_ground_state": ["Our DFT code, r²SCAN+rVV10 single point, 2 runs (10 atoms, spin-polarised): 12 s (144 k-points, light settings) and 24 s (36 k-points) on 4 vCPUs.", "Our DFT code, r²SCAN+rVV10 single point, 6 runs (spin-polarised): from 7 s (20 atoms, 128 k-points, light settings) to 29 s (20 atoms, 216 k-points) on 16 vCPUs, summing to 79 s.", "Our DFT code, r²SCAN+rVV10 relaxation (10 atoms, 192 k-points, spin-polarised, 6 steps): 19 s on 16 vCPUs (Intel Xeon).", "Our DFT code, r²SCAN+rVV10 single point with band energies, 2 runs (10 atoms, 432 k-points, spin-polarised): 15 s (bands at 9 k-points) and 25 s (bands at 116 k-points) on 16 vCPUs (AMD EPYC).", "Our DFT code, r²SCAN+rVV10 single point with density of states (10 atoms, 98 k-points, 784-point k-mesh for the density of states, spin-polarised): 26 s on 16 vCPUs (AMD EPYC).", "Our DFT code, r²SCAN+rVV10+SOC single point with density of states (10 atoms, 98 k-points, 784-point k-mesh for the density of states): 33 s on 16 vCPUs (AMD EPYC).", "Our DFT code, r²SCAN+rVV10+SOC single point with band energies (10 atoms, 98 k-points, bands at 9 k-points): 10 s on 16 vCPUs (AMD EPYC).", "Together these used 58 vCPU-minutes."]}}